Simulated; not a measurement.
{"material": "amorphous SiO₂/largely crystalline HfO₂ with an oxide layer of 75% Al and 25% Ti", "family": "dipole layers between amorphous silica and largely crystalline hafnia", "design": {"dopant": "Al", "codopant": "Ti", "share": 25}, "added_cations_1e14_per_cm2": {"Al": 5.44, "Ti": 1.81}, "method": "Learned potentials made this structure. NEP89 quenched the two films, and PET-MAD relaxed them, and then, with every mass set to 25 u, melted the middle of the stack at 5000 K, held it at 3200 K for 4.5 ps, cooled it to 1400 K in 9 ps and then to 100 K, and relaxed it. r²SCAN at 500 eV (PAW, Γ point, dipole correction) then relaxed it for up to 12 steps, towards 0.12 eV/Å. Atoms tagged 0 stayed where the potentials put them, and those tagged 2 moved as one body. The undoped stacks' and crystalline oxides' values were calculated beforehand in the DFT code, with the same PAW files. A threshold shift is the vacuum step of a blank, which is the same stack with a layer of HfO₂, less this stack's.", "check_against_measurements": "This method missed its check: for six elements, differences between mean shifts were 0.32 V off, where 0.25 was allowed and predicting no change gives 0.44. That supports a large change's direction, and not its size. The other quantities are unchecked. Measured with Al alone, in other stacks: +40 mV for each 10¹⁴/cm² (Suarez-Segovia et al., IEEE Electron Device Letters), and +0.12 V for 0.56 nm of its oxide (Zheng et al., IEEE Transactions on Electron Devices, 2022). Measured with Ti alone, in other stacks: about +0.25 V for 1 nm of its oxide (Maeng et al., Applied Physics Letters 96, 082905, 2010).", "limits": "There is no silicon channel, gate metal or fixed charge, and the layer was put at the interface by hand. The potentials have no explicit long-range electrostatics. PET-MAD's energies favour large dipoles more than r²SCAN's do, so it probably exaggerates differences between layers. The slab's free faces can set its gap. The melt's height is fixed by an assumed volume for each oxide, which the added thickness mostly repeats.", "note": "This is one small glass. Its step scatters from glass to glass by 0.6 to 1.2 V, depending on the layer, so only the mean of many is a prediction. A state's shares are as the DFT code divides it among the atoms, and another division would give other shares.", "zero_of_the_shifts": "The blank only adds HfO₂ to HfO₂, which should shift nothing, yet its vacuum step lies 0.26 ± 0.05 V from that of the stack with no layer, for an unknown cause. So the zero of these shifts is unsure by about that much, and those from the blank were mostly more negative than the measured ones.", "threshold_shift_of_all_cells_V": {"mean": 0.167, "standard_error": 0.069, "cells": 128, "mean_from_the_stack_with_no_layer": 0.431}, "r2SCAN": {"vacuum_step_hafnia_less_silica_eV": -1.768, "slab_gap_eV": 3.69, "highest_filled_state_shares": {"Si": 0.02, "O": 0.94, "Hf": 0.03, "Al": 0.0, "Ti": 0.0}, "lowest_empty_state_shares": {"Si": 0.0, "O": 0.21, "Hf": 0.02, "Al": 0.01, "Ti": 0.75}, "threshold_shift_V": 0.289, "largest_force_left_eV_per_angstrom": 0.184, "dopants": {"Al": {"effective_coordination_number": 4.35, "oxygen_bond_angstrom": 1.814, "share_of_its_oxygens_on_Si": 0.33, "share_of_its_oxygens_on_Hf": 0.71}, "Ti": {"effective_coordination_number": 3.83, "oxygen_bond_angstrom": 1.846, "share_of_its_oxygens_on_Si": 0.38, "share_of_its_oxygens_on_Hf": 0.38}}, "Si_O_Si_bridges": 42, "oxygens_on_one_Si": 12, "O_O_bonds": 0}, "structure_from_the_learned_potentials": {"cell_angstrom": [10.5, 10.5, 29.0], "elements": "Si O Si O O O O O O Si O O Si O O O Si O O O Si O O O Si O O O O O Si O Si Si Si Si Si Si O O O O O Si Si O O O Si O O Si O Si Si O O Si O Si O O O O Si O O O O O Si O O Hf O O O O O O O O Hf Hf O Hf O O Hf O O O O O O O O O Hf Hf Hf Hf Hf Hf Hf O Hf O O O O O Hf Hf Hf Hf O O O Hf O O O Hf O O O Hf O O O O O Hf Hf O O O O Hf O Hf O O Al Al O O O O O O O Al O O Al Ti O Al Ti Al O O O", "tags": "001010011000010001111111000001010000111000110110110101100110010001101110211221221112112121212112221212111221111211212211222211222212122112121221111111111111111111111", "positions_angstrom": [[4.132, 8.754, 6.072], [2.688, 8.373, 5.37], [0.18, 8.804, 12.742], [7.721, 10.191, 6.433], [9.307, 8.06, 12.356], [3.812, 10.216, 6.68], [1.936, 1.716, 6.19], [3.906, 2.726, 10.385], [3.321, 0.054, 10.691], [5.612, 3.394, 6.784], [0.353, 2.418, 8.28], [10.269, 0.332, 6.786], [8.254, 7.881, 8.607], [9.523, 2.879, 10.442], [8.756, 3.938, 8.042], [3.432, 5.638, 8.49], [9.342, 2.672, 8.874], [1.4, 1.61, 10.65], [1.211, 8.958, 11.489], [6.305, 1.954, 10.744], [2.792, 9.11, 11.115], [5.831, 4.611, 10.632], [5.829, 1.207, 13.401], [1.383, 6.09, 9.868], [0.407, 1.832, 6.742], [3.043, 1.366, 8.46], [9.001, 9.326, 8.59], [4.945, 4.82, 6.36], [0.233, 7.231, 5.691], [10.329, 10.224, 13.357], [9.237, 6.753, 6.13], [3.233, 8.018, 10.008], [8.638, 3.799, 6.415], [2.546, 6.866, 9.115], [3.883, 5.871, 6.935], [1.753, 7.31, 6.217], [1.099, 5.521, 11.338], [6.514, 0.802, 11.916], [2.943, 6.895, 17.916], [9.83, 2.774, 5.915], [2.514, 5.866, 6.04], [5.71, 3.415, 8.388], [10.299, 2.193, 12.78], [0.368, 2.647, 11.346], [7.04, 8.724, 6.214], [5.928, 4.238, 13.151], [2.487, 4.514, 16.271], [8.46, 1.379, 8.396], [5.451, 3.161, 10.017], [8.123, 0.785, 12.244], [4.424, 7.41, 6.96], [8.775, 6.772, 11.502], [5.634, 8.903, 5.41], [6.121, 5.399, 12.035], [9.32, 1.008, 13.304], [9.16, 6.843, 7.753], [8.917, 5.226, 5.702], [2.904, 1.494, 10.052], [8.146, 7.323, 10.106], [3.354, 1.25, 6.891], [6.888, 8.104, 7.736], [10.021, 5.784, 11.467], [7.098, 3.296, 6.118], [4.581, 2.198, 6.38], [8.854, 0.055, 7.546], [1.277, 3.944, 11.49], [6.005, 9.845, 11.429], [1.863, 7.658, 7.837], [7.658, 5.9, 12.221], [3.555, 8.674, 12.51], [3.424, 3.229, 16.273], [8.114, 7.74, 5.467], [9.154, 1.618, 23.576], [4.02, 7.842, 16.353], [8.027, 5.222, 20.082], [6.345, 1.616, 23.626], [9.155, 5.121, 23.573], [10.271, 4.898, 18.932], [1.415, 3.367, 21.814], [3.91, 8.617, 23.577], [5.334, 8.292, 19.556], [8.103, 6.85, 17.864], [0.246, 7.743, 15.978], [10.449, 10.365, 23.202], [10.264, 1.984, 19.148], [6.636, 1.588, 17.909], [3.905, 1.623, 23.572], [5.114, 1.742, 19.324], [7.782, 1.618, 22.103], [7.908, 1.63, 19.983], [3.946, 6.866, 21.617], [3.715, 9.928, 15.19], [9.161, 8.619, 23.576], [6.091, 1.337, 16.015], [2.722, 5.216, 19.972], [3.902, 5.121, 23.577], [6.344, 5.116, 23.627], [3.94, 3.374, 21.617], [3.825, 3.363, 19.485], [5.199, 6.868, 23.203], [6.73, 8.282, 18.058], [2.534, 5.119, 22.101], [8.875, 3.49, 19.482], [9.282, 6.723, 19.38], [4.202, 6.61, 19.51], [6.665, 3.368, 21.813], [10.452, 6.868, 23.198], [0.585, 10.036, 19.031], [2.78, 1.761, 16.61], [6.259, 10.249, 18.636], [8.316, 8.682, 19.734], [9.191, 3.366, 21.619], [1.465, 5.317, 17.817], [1.486, 1.421, 18.379], [7.782, 5.118, 22.102], [4.397, 10.28, 19.566], [9.194, 10.366, 21.619], [1.095, 5.118, 23.624], [5.259, 4.895, 19.349], [9.208, 0.071, 19.466], [1.095, 1.617, 23.63], [6.351, 8.619, 23.628], [6.668, 10.367, 21.81], [5.194, 3.368, 23.2], [4.579, 3.476, 17.457], [0.697, 0.52, 16.519], [6.67, 6.869, 21.816], [5.202, 10.366, 23.201], [1.418, 10.368, 21.814], [3.945, 10.364, 21.62], [0.283, 5.859, 16.286], [9.195, 6.869, 21.616], [4.11, 3.033, 14.828], [2.537, 8.619, 22.103], [2.531, 1.618, 22.103], [2.749, 1.457, 19.997], [0.461, 7.44, 18.359], [1.421, 6.87, 21.808], [9.257, 8.965, 16.049], [10.445, 3.366, 23.203], [1.946, 8.68, 16.533], [7.786, 8.618, 22.104], [1.101, 8.616, 23.626], [2.804, 8.576, 19.997], [5.417, 8.495, 12.39], [9.47, 0.217, 16.142], [3.663, 6.933, 14.759], [3.048, 10.168, 18.011], [8.849, 1.191, 14.825], [6.067, 9.026, 13.922], [6.363, 4.286, 15.838], [2.029, 3.374, 18.475], [5.733, 8.962, 16.448], [2.418, 0.007, 16.232], [1.011, 8.019, 13.97], [2.096, 6.184, 12.364], [5.998, 4.732, 17.562], [5.88, 3.141, 14.582], [5.434, 6.594, 17.492], [1.756, 8.712, 18.554], [5.492, 10.369, 14.89], [2.685, 7.344, 13.423], [7.353, 3.52, 18.128], [5.303, 6.783, 12.102], [8.494, 0.578, 17.599]]}, "structure_after_r2SCAN": {"cell_angstrom": [10.5, 10.5, 29.0], "elements": "Si O Si O O O O O O Si O O Si O O O Si O O O Si O O O Si O O O O O Si O Si Si Si Si Si Si O O O O O Si Si O O O Si O O Si O Si Si O O Si O Si O O O O Si O O O O O Si O O Hf O O O O O O O O Hf Hf O Hf O O Hf O O O O O O O O O Hf Hf Hf Hf Hf Hf Hf O Hf O O O O O Hf Hf Hf Hf O O O Hf O O O Hf O O O Hf O O O O O Hf Hf O O O O Hf O Hf O O Al Al O O O O O O O Al O O Al Ti O Al Ti Al O O O", "tags": "001010011000010001111111000001010000111000110110110101100110010001101110211221221112112121212112221212111221111211212211222211222212122112121221111111111111111111111", "positions_angstrom": [[4.132, 8.754, 6.072], [2.688, 8.373, 5.37], [0.066, 8.997, 12.575], [7.721, 10.191, 6.433], [9.16, 8.287, 12.235], [3.812, 10.216, 6.68], [1.936, 1.716, 6.19], [3.868, 2.828, 10.356], [3.321, 0.129, 10.677], [5.612, 3.394, 6.784], [0.353, 2.418, 8.28], [10.269, 0.332, 6.786], [8.254, 7.881, 8.607], [9.522, 2.913, 10.439], [8.756, 3.938, 8.042], [3.432, 5.638, 8.49], [9.342, 2.672, 8.874], [1.406, 1.705, 10.656], [1.112, 9.162, 11.344], [6.267, 2.113, 10.798], [2.733, 9.197, 11.057], [5.748, 4.744, 10.683], [5.647, 1.428, 13.43], [1.401, 6.12, 9.927], [0.407, 1.832, 6.742], [3.043, 1.366, 8.46], [9.001, 9.326, 8.59], [4.945, 4.82, 6.36], [0.233, 7.231, 5.691], [10.18, 10.317, 13.407], [9.237, 6.753, 6.13], [3.192, 8.062, 10.0], [8.638, 3.799, 6.415], [2.546, 6.866, 9.115], [3.883, 5.871, 6.935], [1.753, 7.31, 6.217], [1.15, 5.619, 11.43], [6.422, 1.004, 12.006], [2.65, 7.676, 18.085], [9.83, 2.774, 5.915], [2.514, 5.866, 6.04], [5.71, 3.415, 8.388], [10.309, 2.262, 12.792], [0.362, 2.722, 11.358], [7.04, 8.724, 6.214], [5.854, 4.496, 13.261], [2.03, 5.083, 16.473], [8.46, 1.379, 8.396], [5.416, 3.286, 10.027], [8.022, 0.984, 12.353], [4.424, 7.41, 6.96], [8.77, 6.866, 11.511], [5.634, 8.903, 5.41], [6.106, 5.56, 12.07], [9.246, 1.185, 13.368], [9.16, 6.843, 7.753], [8.917, 5.226, 5.702], [2.9, 1.569, 10.039], [8.142, 7.284, 10.081], [3.354, 1.25, 6.891], [6.888, 8.104, 7.736], [10.126, 6.052, 11.662], [7.098, 3.296, 6.118], [4.581, 2.198, 6.38], [8.854, 0.055, 7.546], [1.226, 4.038, 11.552], [5.965, 10.022, 11.545], [1.863, 7.658, 7.837], [7.693, 5.923, 12.204], [3.44, 8.78, 12.488], [3.082, 3.885, 16.442], [8.114, 7.74, 5.467], [8.898, 2.223, 23.748], [3.726, 8.496, 16.462], [7.747, 5.789, 20.268], [6.089, 2.221, 23.799], [8.899, 5.726, 23.746], [9.909, 5.431, 18.994], [1.159, 3.972, 21.987], [3.654, 9.222, 23.75], [5.087, 8.906, 19.767], [7.798, 7.452, 18.05], [0.066, 8.348, 15.674], [10.193, 10.97, 23.375], [9.982, 2.544, 19.338], [6.385, 2.146, 18.021], [3.649, 2.228, 23.744], [4.814, 2.363, 19.362], [7.526, 2.223, 22.276], [7.62, 2.198, 20.135], [3.69, 7.471, 21.79], [3.478, 10.525, 15.329], [8.905, 9.224, 23.749], [5.874, 1.99, 16.073], [2.442, 5.864, 20.108], [3.646, 5.726, 23.75], [6.088, 5.721, 23.8], [3.684, 3.979, 21.79], [3.562, 3.977, 19.635], [4.943, 7.472, 23.375], [6.443, 8.88, 18.232], [2.278, 5.724, 22.274], [8.569, 4.063, 19.642], [8.986, 7.304, 19.57], [3.927, 7.263, 19.671], [6.409, 3.973, 21.986], [10.196, 7.472, 23.371], [0.316, 10.59, 19.151], [2.582, 2.364, 16.826], [5.957, 10.853, 18.781], [8.03, 9.283, 19.915], [8.935, 3.971, 21.792], [1.162, 5.964, 18.101], [1.208, 2.019, 18.556], [7.526, 5.723, 22.275], [4.099, 10.878, 19.719], [8.938, 10.971, 21.791], [0.839, 5.723, 23.797], [4.986, 5.528, 19.547], [8.958, 0.645, 19.641], [0.839, 2.221, 23.803], [6.095, 9.224, 23.801], [6.412, 10.972, 21.983], [4.938, 3.973, 23.373], [4.22, 4.244, 17.608], [0.473, 1.177, 16.696], [6.414, 7.474, 21.989], [4.946, 10.971, 23.374], [1.162, 10.973, 21.987], [3.689, 10.969, 21.792], [0.047, 6.72, 16.585], [8.939, 7.474, 21.789], [3.834, 3.722, 15.016], [2.281, 9.224, 22.275], [2.275, 2.223, 22.276], [2.507, 2.008, 20.15], [0.322, 7.885, 19.027], [1.165, 7.474, 21.981], [9.137, 9.505, 16.187], [10.189, 3.971, 23.376], [1.596, 9.279, 16.502], [7.53, 9.223, 22.276], [0.846, 9.221, 23.798], [2.579, 9.232, 20.196], [5.315, 8.713, 12.498], [9.287, 0.739, 16.329], [3.398, 7.419, 14.959], [2.789, 10.645, 18.113], [8.783, 1.514, 14.86], [5.68, 9.329, 14.098], [6.111, 4.941, 16.022], [1.738, 3.967, 18.722], [5.497, 9.571, 16.595], [2.177, 0.617, 16.387], [0.898, 8.149, 13.742], [2.231, 6.211, 12.423], [5.704, 5.378, 17.757], [5.629, 3.714, 14.879], [5.122, 7.226, 17.682], [1.494, 9.218, 18.765], [5.284, 10.819, 14.954], [2.604, 7.487, 13.452], [7.037, 4.096, 18.288], [5.393, 7.004, 12.182], [8.241, 1.112, 17.733]]}, "run_times": ["melt and quench of 2 cells with the learned potential PET-MAD, 64 runs (165 atoms): 2,324 to 6,083 s each on 4 vCPUs (AMD EPYC, Intel Xeon).", "r²SCAN relaxation, 128 runs (165 atoms): 109 to 715 s each on 16 vCPUs (AMD EPYC, Intel Xeon).", "HSE06 single point, 4 runs (165 atoms): 461 to 932 s each on 16 vCPUs (AMD EPYC, Intel Xeon)."]}